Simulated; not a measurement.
{"formula": "ScF3", "space_group": "R-3c", "property": "electronic permittivity and Born charges", "method": {"name": "HSE06 perturbation theory, with the ions held, on the structure from r²SCAN", "program": "dft", "known_error": "In our tests of HSE06 on 19 crystals without moments, the electronic permittivity was typically 2% from the measured one, and at worst 35% too low."}, "notes": ["The indices and the reflectance, at normal incidence, hold well below the gap and above the vibrations, and the polarisability is by Clausius and Mossotti's relation. A single permittivity is a mean over directions, and the single index and the reflectance follow from the mean electronic permittivity. The principal indices are listed lowest first, and the birefringence is their spread.", "Tensors have x along a and y in the plane of a and b, and a Born tensor is that of the atom at its site's listed position, with a row for each direction of the field.", "The structure's stability wasn't tested in HSE06.", "The remaining notes are on the crystal's structure and ground state.", "The gap of a halide in r²SCAN is typically 25 to 35% too narrow, by our tests."], "structure": {"cell": {"a": 5.622, "c": 13.968}, "sites": [["Sc", "6b", 0, 0, 0], ["F", "18e", 0.4516, 0, 0.25]], "relaxed_in": "r²SCAN", "starting_structure": "a calculated one from the Materials Project"}, "values": {"electronic_permittivity": 2.04, "refractive_index": 1.43, "principal_refractive_indices": [1.427, 1.427, 1.43], "birefringence": 0.002, "reflectance_below_the_gap": 0.031, "electronic_polarisability_Å3_per_formula_unit": 3.92, "electronic_permittivity_tensor": [[2.04, 0, 0], [0, 2.04, 0], [0, 0, 2.04]], "born_charges_e": [{"site": "Sc", "mean": 3.79, "tensor": [[3.78, -0.18, 0], [0.18, 3.78, 0], [0, 0, 3.81]]}, {"site": "F", "mean": -1.26, "tensor": [[-0.68, 0, 0], [0, -1.84, -0.84], [0, -0.84, -1.27]]}]}, "measured": ["Measured on ScF3 (Pm-3m): refractive index 1.401 (at 589 nm, only one index listed).", "Measured on ScF3 (Pm-3m): refractive index 1.401 (at 589 nm).", "Measured on ScF3 (Pm-3m): refractive index 1.4 (single crystal, refractometry at 589 nm)."], "ground_state": {"method": "r²SCAN", "program": "dft", "energy_above_hull_meV_per_atom": 0, "magnetic_order": "none"}, "run_times": {"this_property": ["HSE06 single point (8 atoms, 3×3×3 k-mesh): 6 s on 16 vCPUs (AMD EPYC).", "HSE06 DFPT permittivity and Born charges with their ground state (8 atoms, 3×3×3 k-mesh, further k-points of its own for the field's response): 14 s on 16 vCPUs (AMD EPYC).", "Together these used 5.3 vCPU-minutes."]}}